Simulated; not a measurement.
{"formula": "BiVO(PO4)", "space_group": "P-1", "property": "Bader charges", "method": {"name": "r²SCAN+U (U = 1 eV on V), with Bader's analysis of the density", "program": "our DFT code", "known_error": "In our tests on over 100 crystals, our DFT code's and VASP's mean charges of an element differed by 0.01 e in the median, and by about 0.3 e at most, in perchlorates, where our DFT code's match a calculation with all the electrons."}, "notes": ["Sites are numbered by element in the order of the structure's list, and are given only where an element's atoms differ by 0.05 e or more.", "A Bader charge is not an oxidation state: in a salt it's usually smaller, and in an alloy it also counts how the atoms share the space.", "Our own script averages the atoms' charges, and gives any maximum of the density on a bond between two like atoms of a non-metal or metalloid to those atoms.", "The values leave out spin–orbit coupling.", "The remaining notes are on the crystal's structure and ground state.", "In our tests on oxides, the gap in r²SCAN with a U missed measured ones by 0.5 eV on average, and was about as often too wide as too narrow.", "With spin–orbit coupling a gap in r²SCAN+U is usually too narrow, so it needn't be nearer the real one than the gap without.", "r²SCAN+U can choose the wrong magnetic order, or give one to a crystal that really has none."], "values": {"mean_charges_e": {"Bi": 1.96, "V": 1.59, "P": 3.87, "O": -1.48}, "charges_of_unlike_sites_e": {"O1": -1.53, "O2": -1.53, "O3": -1.27, "O4": -1.57, "O5": -1.53}, "mean_basin_volumes_Å3": {"Bi": 19.5, "V": 10.4, "P": 2.8, "O": 14.1}}, "structure": {"cell": {"a": 5.34, "b": 6.65, "c": 6.715, "alpha": 110.56, "beta": 106.6, "gamma": 98.07}, "sites": [["Bi", "2i", 0.1093, 0.2748, 0.0474], ["V", "2i", 0.3279, 0.863, 0.7292], ["P", "2i", 0.3383, 0.3198, 0.6181], ["O", "2i", 0.1058, 0.2754, 0.3952], ["O", "2i", 0.2384, 0.168, 0.7249], ["O", "2i", 0.262, 0.9973, 0.0456], ["O", "2i", 0.4022, 0.7215, 0.4199], ["O", "2i", 0.4004, 0.5683, 0.7859]], "relaxed_in": "r²SCAN+U (U = 1 eV on V)", "starting_structure": "a calculated one from the Open Quantum Materials Database"}, "ground_state": {"method": "r²SCAN+U", "program": "our DFT code", "energy_above_hull_meV_per_atom": 67, "magnetic_order": "antiferromagnetic"}, "run_times": {"this_property": ["Our DFT code, r²SCAN+U single point with Bader charges (16 atoms, 200 k-points, spin-polarised): 61 s on 16 vCPUs (AMD EPYC)."]}}